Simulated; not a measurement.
{"material": "A free film of polar orthorhombic (Pca2₁) ZrO2 with (011) faces, 12 layers of cations thick, in a 1×2 cell, at its crystal's own lattice, with 1 × (O²⁻ added on the polarisation's positive face and O²⁻ taken off on its negative one) in the cell", "series": ["A free film of polar orthorhombic (Pca2₁) ZrO2 with (011) faces, in a 1×2 cell, at its crystal's own lattice, with 1 × (O²⁻ added on the polarisation's positive face and O²⁻ taken off on its negative one) in the cell. What changes is the thickness.", "A free film of a compound in the phase polar orthorhombic (Pca2₁) with (011) faces, 12 layers of cations thick, in a 1×2 cell, at its crystal's own lattice, with 1 × (O²⁻ added on the polarisation's positive face and O²⁻ taken off on its negative one) in the cell. What changes is the compound."], "method": "Plane-wave PAW DFT in VASP 6.6.1, with static nuclei and a 600 eV cutoff, on a neutral periodic film of Zr48O96 with 14 Å of vacuum and a dipole correction. It was cut from the crystal's r²SCAN+rVV10 structure (indexed on a cell of 5.273, 5.062 and 5.085 Å at 90.0°, 90.0° and 90.0°), with a face of 5.273 × 14.350 Å at 90.0°. Energies are on a 2×1 k-mesh that is shifted off Γ. Levels are on a 2×1 one with Γ, which can miss a band's edge, and so are HSE06's energies, as differences from r²SCAN+rVV10's. One-shot HSE06 is HSE06's energy and levels on r²SCAN+rVV10's orbitals, without self-consistency. There is no vibrational energy, substrate or electrode. The learned potential PET-MAD, with an electrostatic term of ours, relaxed 738 arrangements of a face on 1 cut of the crystal, with the inside held, and then 43 whole films. It also relaxed 3 starts made from the forms that like films take at another thickness or strain, in a smaller cell or in a like compound. With steps from PET-MAD, r²SCAN+rVV10 relaxed 3 structures, and this is the lowest that keeps the phase. The others ended +0.02 and +0.41 eV from it. No larger cell was searched, and no other phase unless this film or a like one fell into it. Its cations were cut only as they can be in the face's smallest cell. Every atom was free, with no symmetry. The other functionals' values are single points on that structure and on its crystal's. By our own marks, a film keeps its phase if at most a twentieth of its middle layers' bonds break, as few are new, and as vectors they lie within 0.35 Å of the crystal's on average. A bond that moves by over 1.2 Å counts as broken.", "known_errors": ["We have no measured energy for this sort of ending.", "The crystals' ionisation energies in HSE06, one-shot or self-consistent, against 9 from photoemission on oxides and GaN: 7% off on average (our mark is 10%), and 3 are too large in size; the changes between them are 71% off (mark 50%), and 24 of 27 go the right way. This missed our marks.", "A search with twice the effort, from another seed, found a lower form, by over 0.02 J/m², in 3 of 34 films with an ending or moved ions that keep their phase. The largest gain was 0.09 J/m², or 8% of their mean surface energy.", "The records give the forms so found, but a film with no such start may have missed as much.", "In PBEsol, Quantum ESPRESSO's energies for each area differ from VASP's by 1.1% on average, in 82 of our bare films.", "On average over the 319 of our bare ZrO2 films that had both, one-shot HSE06 differs from self-consistent HSE06 by 0.2% in the energy for each area, +0.05 eV (+0.6%) in the ionisation energy and +0.12 eV (+2.4%) in the gap."], "doubts": ["Some of these results are doubtful; see the notes after them."], "thickness_at_the_crystal's_density_nm": 2.15, "r²SCAN+rVV10_phase": "Of the 162 bonds that its middle has as cut, it has broken 0, and it has made 0 new. As vectors they lie 0.05 Å from the crystal's. The coordination there is 6.8. So it keeps its phase.", "energies": {"about": "The film's energy over that of its crystal, for the area of its two faces, so it's their mean.", "surface_energy_J_per_m2": {"r²SCAN+rVV10": 1.791, "r²SCAN": 1.559, "PBEsol": 1.462, "LDA": 1.694, "one-shot HSE06": 1.469, "spread_as_percent_of_the_main_value": 18}, "the_compound's_usual_phase": "monoclinic (P2₁/c)", "the_film's_energy_over_that_phase's_crystal_meV_per_cation": {"r²SCAN+rVV10": 387.2, "r²SCAN": 356.7, "PBEsol": 339.9, "LDA": 373.5, "one-shot HSE06": 351.4}, "its_own_crystal's_part_of_that_meV_per_cation": {"r²SCAN+rVV10": 34.8, "r²SCAN": 50.0, "PBEsol": 52.3, "LDA": 40.1, "one-shot HSE06": 62.4}, "energy_of_the_change_from_the_bare_film_eV": {"for": "each pair of charges", "r²SCAN+rVV10": -3.42, "r²SCAN": -3.237, "PBEsol": -3.126, "LDA": -3.283, "one-shot HSE06": -2.912, "methods_agree_on_the_sign": "yes"}}, "r²SCAN+rVV10_stress": {"about": "The film's stress beyond its crystal's, as the mean of its two faces. It's positive where a face would shrink, and x is along the cell's first axis.", "surface_stress_N_per_m": {"xx": -0.45, "yy": 5.18, "xy": -0.21}}, "r²SCAN+rVV10_polarisation": {"the_crystal's_bound_charge_by_formal_charges": "1.82 e on each face of the cell (39 μC/cm²), positive on the bottom", "opposite_charge_of_the_moved_ions_e": 2, "cations'_mean_shift_against_the_anions_along_x_y_and_the_normal_A": {"in_the_crystal": [0.0, 0.205, -0.204], "in_the_film's_middle": [-0.001, 0.21, -0.22]}, "about_that_shift": "The film's is the crystal's, plus the mean change in each middle cation's offset from the centre of the 8 anions that are its nearest in the unstrained crystal.", "that_shift_in_the_middle_along_the_crystal's_as_percent_of_it": 105}, "levels_eV": {"the_top's_vacuum_over_the_bottom's": {"r²SCAN+rVV10": 0.09, "r²SCAN": 0.09, "PBEsol": 0.1, "LDA": 0.11}, "about_the_edges": "Against the vacuum beside each face. The film's own edges are its last filled and first empty levels, wherever in the film they lie. The crystal's edges are those of the bulk, placed by the mean potential at the middle layers' cations, so they leave out surface states and confinement.", "the_film's_own_edges": {"r²SCAN+rVV10": {"top": {"ionisation_energy": 5.88, "electron_affinity": 2.47}, "bottom": {"ionisation_energy": 5.79, "electron_affinity": 2.39}, "gap": 3.41}, "one-shot HSE06": {"top": {"ionisation_energy": 6.63, "electron_affinity": 2.05}, "bottom": {"ionisation_energy": 6.54, "electron_affinity": 1.97}, "gap": 4.58}}, "the_crystal's_edges": {"r²SCAN+rVV10": {"top": {"ionisation_energy": 6.35, "electron_affinity": 1.97}, "bottom": {"ionisation_energy": 6.26, "electron_affinity": 1.88}, "gap": 4.38}, "one-shot HSE06": {"top": {"ionisation_energy": 7.09, "electron_affinity": 1.49}, "bottom": {"ionisation_energy": 7.01, "electron_affinity": 1.4}, "gap": 5.61}}, "change_in_the_crystal's_ionisation_energy_from_the_bare_film_as_the_faces'_mean": {"r²SCAN+rVV10": -0.16, "one-shot HSE06": -0.17, "methods_agree_on_the_sign": "yes"}}, "r²SCAN+rVV10_structure": {"about": "Coordinations are Hoppe's effective ones, with their weighted bond lengths. An anion's charge is Bader's, with its hydrogens'. A face's anions are those down to 1.2 Å under its outer layer of cations.", "space_group_within_0.05_A": "P1", "its_cut_leaves_two_like_faces": false, "the_crystal": {"coordination": 6.8, "bond_A": 2.148, "bader_charge_e": 2.68, "anions": ["8 O on 3 cations at 2.12 Å, -1.33 e", "8 O on 4 cations at 2.19 Å, -1.35 e"]}, "layers_of_cations_from_the_top": {"coordination": [5.0, 6.4, 6.5, 6.7, 6.8, 6.8, 6.8, 6.8, 6.8, 6.9, 6.7, 5.1], "bond_A": [2.073, 2.141, 2.144, 2.147, 2.148, 2.149, 2.148, 2.149, 2.153, 2.162, 2.159, 2.082], "bader_charge_e": [2.6, 2.67, 2.67, 2.68, 2.68, 2.68, 2.68, 2.68, 2.68, 2.68, 2.66, 2.6]}, "spacings_between_them_A": [1.619, 1.884, 1.77, 1.808, 1.784, 1.799, 1.779, 1.803, 1.75, 1.882, 1.496], "their_changes_from_the_crystal's_percent": [-9.7, 5.0, -1.3, 0.8, -0.5, 0.3, -0.8, 0.5, -2.5, 4.9, -16.6], "each_face's_anions_and_any_foreign_ones_inside": {"top": ["3 O on 2 cations at 2.03 Å, -1.28 e", "6 O on 3 cations at 2.13 Å, -1.32 e"], "bottom": ["2 O on 2 cations at 2.02 Å, -1.29 e", "6 O on 3 cations at 2.15 Å, -1.31 e"]}, "cell_A": [[5.273, 0.0, 0.0], [0.0, 14.35, 0.0], [0.0, 0.0, 35.2]], "fractional_positions": {"O": "0.5119 0.9804 0.8008; 0.3967 0.4863 0.7993; 0.2472 0.7448 0.7891; 0.2855 0.2418 0.7856; 0.8576 0.4326 0.7821; 0.7224 0.7314 0.7803; 0.7532 0.2210 0.7796; 0.1388 0.0950 0.7507; 0.1257 0.6054 0.7472; 0.2028 0.8773 0.7390; 0.2382 0.3715 0.7348; 0.6352 0.5753 0.7344; 0.6442 0.0702 0.7318; 0.7220 0.8694 0.7317; 0.7307 0.3472 0.7247; 0.3614 0.7347 0.7017; 0.3614 0.2270 0.6982; 0.8532 0.7075 0.6858; 0.8766 0.1892 0.6848; 0.2708 0.4994 0.6840; 0.2710 0.9990 0.6832; 0.7641 0.4814 0.6770; 0.7655 0.9780 0.6727; 0.1344 0.8567 0.6474; 0.1298 0.3561 0.6470; 0.2282 0.6282 0.6345; 0.6310 0.3172 0.6334; 0.6275 0.8210 0.6326; 0.2366 0.1249 0.6316; 0.7303 0.6096 0.6266; 0.7374 0.1069 0.6235; 0.3675 0.4826 0.5976; 0.3722 0.9811 0.5956; 0.8650 0.4482 0.5832; 0.2667 0.7521 0.5822; 0.2690 0.2515 0.5817; 0.8697 0.9444 0.5811; 0.7669 0.7329 0.5742; 0.7696 0.2333 0.5740; 0.1311 0.6077 0.5466; 0.1305 0.1064 0.5457; 0.6311 0.5732 0.5319; 0.2323 0.3780 0.5316; 0.2334 0.8775 0.5305; 0.6320 0.0704 0.5305; 0.7326 0.3589 0.5236; 0.7336 0.8578 0.5221; 0.3711 0.2325 0.4953; 0.3686 0.7328 0.4952; 0.2650 0.5047 0.4810; 0.8710 0.1951 0.4804; 0.8686 0.6972 0.4804; 0.2656 0.0030 0.4794; 0.7651 0.4848 0.4729; 0.7667 0.9833 0.4709; 0.1303 0.3589 0.4450; 0.1269 0.8574 0.4446; 0.6349 0.3225 0.4307; 0.2410 0.1287 0.4291; 0.2308 0.6303 0.4290; 0.6255 0.8202 0.4286; 0.7318 0.6105 0.4216; 0.7377 0.1082 0.4201; 0.3735 0.4846 0.3963; 0.3789 0.9804 0.3953; 0.2602 0.2568 0.3798; 0.8672 0.4545 0.3788; 0.8842 0.9363 0.3779; 0.2675 0.7542 0.3767; 0.7676 0.2359 0.3709; 0.7617 0.7327 0.3696; 0.1121 0.1027 0.3502; 0.1327 0.6088 0.3411; 0.2486 0.3881 0.3319; 0.6125 0.0517 0.3304; 0.6131 0.5674 0.3261; 0.2389 0.8785 0.3239; 0.7423 0.3613 0.3217; 0.7354 0.8558 0.3162; 0.4158 0.2178 0.3088; 0.9093 0.1575 0.2837; 0.8443 0.6864 0.2819; 0.3032 0.7372 0.2783; 0.2639 0.0126 0.2760; 0.2448 0.4982 0.2715; 0.1040 0.3175 0.2702; 0.7403 0.4796 0.2655; 0.7525 0.9871 0.2654; 0.6069 0.2760 0.2430; 0.6789 0.8097 0.2311; 0.1671 0.8775 0.2277; 0.2529 0.1411 0.2245; 0.2430 0.6219 0.2194; 0.7598 0.6142 0.2166; 0.7754 0.1175 0.2134; 0.0148 0.3790 0.1992", "Zr": "0.4417 0.6133 0.7799; 0.4820 0.1154 0.7788; 0.4893 0.8510 0.7782; 0.5281 0.3599 0.7773; 0.9993 0.7426 0.7381; 0.0266 0.2411 0.7380; 0.9600 0.4789 0.7319; 0.9715 0.9888 0.7221; 0.4644 0.3687 0.6810; 0.4673 0.8650 0.6804; 0.5256 0.6134 0.6787; 0.5346 0.1153 0.6759; 0.0290 0.4966 0.6321; 0.0351 0.9959 0.6278; 0.9727 0.2365 0.6275; 0.9656 0.7382 0.6275; 0.4676 0.6214 0.5801; 0.4717 0.1223 0.5783; 0.5311 0.3635 0.5766; 0.5299 0.8624 0.5745; 0.0313 0.7474 0.5286; 0.0317 0.2472 0.5285; 0.9674 0.4893 0.5259; 0.9694 0.9887 0.5236; 0.4668 0.3737 0.4784; 0.4683 0.8729 0.4765; 0.5296 0.6150 0.4743; 0.5327 0.1141 0.4731; 0.0306 0.4997 0.4279; 0.0348 0.9987 0.4254; 0.9650 0.7407 0.4234; 0.9726 0.2388 0.4234; 0.4701 0.6202 0.3757; 0.5331 0.3657 0.3746; 0.4700 0.1254 0.3744; 0.5324 0.8678 0.3706; 0.0286 0.7518 0.3274; 0.0416 0.2470 0.3257; 0.9620 0.9954 0.3217; 0.9583 0.4920 0.3216; 0.4649 0.3669 0.2808; 0.4704 0.8767 0.2700; 0.5407 0.1263 0.2683; 0.5181 0.6127 0.2634; 0.0019 0.7377 0.2333; 0.0360 0.0223 0.2291; 0.9687 0.2492 0.2259; 0.0055 0.5033 0.2242"}}, "notes_on_the_results": {"doubts": ["The bare film that its change counts from is only metastable, 0.49 J/m² over one that has left the phase, in r²SCAN+rVV10."]}, "run_times": ["a crystal's r²SCAN+rVV10 relaxation in VASP, with steps from PET-MAD, 2 runs (12 atoms): 274 to 1,361 s each on 16 vCPUs (AMD EPYC).", "a search of the faces with the learned potential PET-MAD, 5 runs (72 to 144 atoms): 426 to 997 s each on 16 vCPUs (AMD EPYC, Intel Xeon).", "a film's r²SCAN+rVV10 relaxation in VASP, with steps from PET-MAD, 3 runs (144 atoms): 1,807 to 4,105 s each on 32 vCPUs (AMD EPYC).", "relaxations with the learned potential PET-MAD, 3 runs (72 to 144 atoms): 59 to 150 s each on 8 vCPUs (AMD EPYC, Intel Xeon).", "a film's single points in VASP, in r²SCAN+rVV10, r²SCAN, PBEsol and the LDA, with Bader's charges by critic2 (144 atoms): 6,091 s on 32 vCPUs (AMD EPYC).", "a film's one-shot HSE06 single point in VASP, after one in r²SCAN+rVV10, 2 runs (72 to 144 atoms): 1,669 to 4,163 s each on 32 vCPUs (AMD EPYC, Intel Xeon).", "a crystal's single points in VASP, in r²SCAN+rVV10, r²SCAN, PBEsol and the LDA, with Bader's charges by critic2, 3 runs (12 to 24 atoms): 179 to 378 s each on 16 vCPUs (AMD EPYC).", "a crystal's one-shot HSE06 single point in VASP, after one in r²SCAN+rVV10 (24 atoms): 203 s on 16 vCPUs (AMD EPYC).", "a crystal's one-shot HSE06 single point in VASP, after one in r²SCAN+rVV10, 3 runs (12 atoms): 171 to 197 s each on 8 vCPUs (AMD EPYC).", "a film's r²SCAN+rVV10 relaxation in VASP, with steps from PET-MAD, 14 runs (72 atoms): 1,021 to 7,495 s each on 16 vCPUs (AMD EPYC, Intel Xeon).", "a film's single points in VASP, in r²SCAN+rVV10, r²SCAN, PBEsol and the LDA, with Bader's charges by critic2 (72 atoms): 2,205 s on 16 vCPUs (Intel Xeon).", "a crystal's single points in VASP, in r²SCAN+rVV10, r²SCAN, PBEsol and the LDA, with Bader's charges by critic2 (12 atoms): 174 s on 8 vCPUs (AMD EPYC)."]}